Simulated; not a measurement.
{"formula": "TiIrCu", "space_group": "Cmcm", "property": "relaxed structure and formation energy", "method": {"name": "r²SCAN", "program": "dft", "known_error": "On alloys and other crystals with few anions or none in our tests, it missed measured formation enthalpies by 0.05 eV per atom and volumes by 1.5% on average. Its competing phases and elements may have used any of our builds. Put on one zero, their energies agreed within 0.13 meV per atom in nine of ten, but about one magnetic run in fifty ended in another state."}, "notes": ["A learned potential took the relaxation's first steps, and DFT finished it. No distortion of lower symmetry was looked for, except any that an order of spins or orbitals brings, so the crystal may be unstable against one.", "The values with spin–orbit coupling rest on a further run, with no atom moved. All the others leave it out.", "The hull is built from a list of measured and predicted phases of these elements, in the same method. Most of those were relaxed by a learned potential and then loosely by DFT, which in a few left the potential's cell as it was.", "In our tests the cohesive energies of 22 transition metals missed by 0.4 eV per atom on average, and a compound carries its elements' errors in proportion.", "The states at the Fermi level are averaged over about 0.1 eV.", "The formation energy is relative to ω-Ti (lower in r²SCAN than its usual form), fcc Ir and fcc Cu.", "Our list of phases has no other structure of this formula, so none was compared."], "values": {"formation_energy_eV_per_atom": -0.538, "energy_above_hull_meV_per_atom": 99, "cohesive_energy_eV_per_atom": 5.77, "band_gap_eV": 0.0, "states_at_fermi_level_per_eV_per_atom": 0.74, "unenhanced_sommerfeld_coefficient_mJ_per_K2_per_mol_of_atoms": 1.74, "density_g_per_cm3": 11.62, "volume_Å3_per_atom": 14.46, "magnetic_order": "none", "formation_energy_with_spin_orbit_eV_per_atom": -0.535, "band_gap_with_spin_orbit_eV": 0.0, "states_at_fermi_level_with_spin_orbit_per_eV_per_atom": 0.68, "dimensions_of_bonding": 3, "is_polar": false, "nearest_neighbours_Å": {"Cu–Cu": 2.43, "Ir–Cu": 2.58, "Ti–Ir": 2.59}, "neighbours": {"Ti": "5 Ir (2 at 2.59, 2 at 2.61 and 1 at 2.72 Å), 6 Cu (2 at 2.74 and 4 at 3.02 Å) and 4 Ti at 3.27 Å", "Ir": "4 Cu at 2.58 Å, 5 Ti (2 at 2.59, 2 at 2.61 and 1 at 2.72 Å) and 2 Ir at 3.03 Å", "Cu": "2 Cu at 2.43 Å, 4 Ir at 2.58 Å and 6 Ti (2 at 2.74 and 4 at 3.02 Å)"}, "lowest_mixture_of_other_formulas": [{"formula": "TiIr", "space_group": "Cmmm", "share_of_atoms": 0.667, "formation_energy_eV_per_atom": -0.957, "structure_is_from": "OQMD"}, {"formula": "Cu", "share_of_atoms": 0.333}], "energy_above_that_mixture_meV_per_atom": 99}, "structure": {"cell": {"a": 4.185, "b": 8.541, "c": 4.855}, "sites": [["Ti", "4c", 0, 0.2876, 0.25], ["Ir", "4c", 0, 0.6058, 0.25], ["Cu", "4a", 0, 0, 0]], "relaxed_in": "r²SCAN", "before_relaxation": {"source": "a guess, made by putting other elements into a known structure and scaling its cell", "space_group": "Cmcm", "cell": {"a": 4.09, "b": 8.819, "c": 4.916}, "sites": [["Ti", "4c", 0, 0.2877, 0.25], ["Ir", "4c", 0, 0.6008, 0.25], ["Cu", "4a", 0, 0, 0]]}}, "notes_on_the_results": {"notes": ["No lower state came from starting with parallel or opposed spins."]}, "run_times": {"relaxation_and_ground_state": ["The learned potential PET-MAD, first guess at the structure, which DFT may not use (6 atoms): 7 s on 4 vCPUs (AMD EPYC).", "r²SCAN single point, 9 runs: from 8 s (6 atoms, 384 k-points, light settings) to 35 s (12 atoms, 192 k-points, spin-polarised, light settings) on 4 vCPUs (AMD EPYC), summing to 2.1 min.", "r²SCAN single point, 2 runs (12 atoms, 192 k-points, spin-polarised, light settings): 15 to 20 s each on 16 vCPUs (AMD EPYC).", "r²SCAN relaxation (6 atoms, 480 k-points, 7 steps): 21 s on 4 vCPUs (AMD EPYC).", "r²SCAN single point with band energies (6 atoms, 480 k-points, bands at 384 k-points): 6 s on 16 vCPUs (AMD EPYC).", "r²SCAN single point with density of states (6 atoms, 300 k-points, 2,400-point k-mesh for the density of states): 18 s on 4 vCPUs (AMD EPYC).", "r²SCAN+SOC single point with density of states (6 atoms, 300 k-points, 2,400-point k-mesh for the density of states): 23 s on 16 vCPUs (AMD EPYC).", "Together these used 29 vCPU-minutes."]}}